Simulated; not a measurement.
{"formula": "CaLaAsTe", "space_group": "R3m", "property": "orbital make-up of the electronic states", "method": {"name": "r²SCAN+rVV10, with Löwdin's projections of the states", "program": "our DFT code", "known_error": "In our tests on 61 crystals, our DFT code and VASP agreed within 0.05 eV on a centre and 1 point on a share nine times in ten, but another choice of orbitals often changes a share by 10 to 60% of itself, and typically moves a centre by 0.1 eV, or by 0.3 for an early metal's d and 0.7 for a metal's p."}, "notes": ["Our DFT code projects the states on free atoms' orbitals, made orthogonal by Löwdin's method, and our own script averages over energy, so counts and shares are approximate.", "A shell's centre is the mean energy of the middle 80% of its filled states, over all its element's atoms, and its marks are the means around their 10% and 90% points. Its count includes its share of the bonds, so a formally empty shell has one too.", "Energies are from the valence-band top, and states are counted down to −12 eV, or −17 for La 5d, As 4s, As 4p, Te 5s and Te 5p. A shell may have gaps between its marks, so its centre is a mean and needn't be a level. Weight in a distant band can pull a mark far out, and the centre too.", "The shares of the highest filled and the lowest empty state are means over any states that are degenerate with them. Those within 0.3 eV can differ, since a flatter band nearby can outweigh that state.", "The rest of the states lies in shells that aren't named, such as most elements' outer s, or in no orbital, as between the atoms. Most metals' empty p shells aren't projected on, so their neighbours' counts and shares take in part of that weight.", "The empty d shell of Ca is projected on for the shares, and not for the counts.", "The d shells of Ca and La are wide enough to take in part of the neighbours' states, so their weight in the filled states can be too high.", "The f shell of La is empty in the free atom, so its count is mixed in from other states, and its weight in the filled states depends much on the projection.", "r²SCAN puts the empty f levels of La too low, so their share of the lowest empty states can be too high.", "These states are calculated without spin–orbit coupling, which would split Te 5p.", "The remaining notes are on the crystal's structure and ground state.", "Without spin–orbit coupling, a narrow gap in r²SCAN+rVV10 of a compound of Sb, Te, Hg or Tl can be too wide as well as too narrow.", "With spin–orbit coupling a gap in r²SCAN+rVV10 is usually too narrow, so it needn't be nearer the real one than the gap without."], "values": {"filled_shells": {"La 5d": {"electrons_per_atom": 1.9, "centre_eV": null, "lower_mark_eV": null, "upper_mark_eV": -0.7}, "La 4f": {"electrons_per_atom": 0.2, "centre_eV": -0.94, "lower_mark_eV": -3.7, "upper_mark_eV": -0.4}, "As 4s": {"electrons_per_atom": 1.6, "centre_eV": -9.13, "lower_mark_eV": -9.4, "upper_mark_eV": -9.0}, "As 4p": {"electrons_per_atom": 4.3, "centre_eV": -1.06, "lower_mark_eV": -2.3, "upper_mark_eV": -0.5}, "Te 5s": {"electrons_per_atom": 1.8, "centre_eV": -10.41, "lower_mark_eV": -10.6, "upper_mark_eV": -10.1}, "Te 5p": {"electrons_per_atom": 5.0, "centre_eV": -2.04, "lower_mark_eV": -3.0, "upper_mark_eV": -0.8}}, "shares_within_0.3_eV_of_the_valence_band_top_percent": {"As 4p": 45, "Te 5p": 33, "La 5d": 8, "La 4f": 7, "Ca 3d": 4, "the rest": 2}, "shares_within_0.3_eV_of_the_conduction_band_bottom_percent": {"La 5d": 54, "Ca 3d": 29, "As 4p": 6, "La 4f": 4, "Te 5p": 2, "the rest": 5}, "shares_of_the_highest_filled_state_percent": {"As 4p": 44, "Te 5p": 41, "La 4f": 10, "La 5d": 4, "the rest": 1}, "shares_of_the_lowest_empty_state_percent": {"La 5d": 54, "Ca 3d": 32, "As 4p": 7, "La 4f": 2, "the rest": 5}}, "structure": {"cell": {"a": 4.428, "c": 21.755}, "sites": [["Ca", "3a", 0, 0, 0], ["La", "3a", 0, 0, 0.4823], ["As", "3a", 0, 0, 0.7434], ["Te", "3a", 0, 0, 0.2449]], "relaxed_in": "r²SCAN+rVV10", "starting_structure": "a calculated one from the Alexandria database"}, "ground_state": {"method": "r²SCAN+rVV10", "program": "our DFT code", "energy_above_hull_meV_per_atom": 53, "magnetic_order": "none"}, "notes_on_the_results": {"notes": ["Part of La 5d lies far down, among the s bands, which pull its lower mark down to −8.5 eV, and can pull its centre too, which comes out at −2.21 eV, so neither is given as a value."]}, "run_times": {"this_property": ["Our DFT code, r²SCAN+rVV10 single point with density of states, 2 runs (4 atoms, 7×7×7 k-mesh, 15×15×15 k-mesh for the density of states): 20 to 24 s each on 16 vCPUs (AMD EPYC).", "Of these, the runs added for the analysis of the shells (methods run: r²SCAN+rVV10) used 6.4 vCPU-minutes.", "Of these, the runs added for the analysis of the band edges (methods run: r²SCAN+rVV10) used 5.3 vCPU-minutes.", "A calculation may also rest on runs that weren't added for it."]}}